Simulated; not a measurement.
{"formula": "Cs2RuCl6", "space_group": "Fm-3m", "property": "electronic permittivity and Born charges", "method": {"name": "HSE06 perturbation theory, with the ions held, on the structure from r²SCAN+rVV10, in its magnetic order and averaged over that order's domains", "program": "dft", "known_error": "In our tests of HSE06 on 15 magnetic insulators, beside four in which it gave no value or didn't finish, the electronic permittivity was typically 6% from the measured one, and no crystal's mean error was much over 10%, except in two compounds of Eu, whose values were 20 and 51% too high, but no tested crystal had a moment on a 4d or 5d metal."}, "notes": ["The indices and the reflectance, at normal incidence, hold well below the gap and above the vibrations, and the polarisability is by Clausius and Mossotti's relation.", "Tensors have x along a and y in the plane of a and b, and a Born tensor is that of the atom at its site's listed position, with a row for each direction of the field.", "The structure's stability wasn't tested in HSE06.", "The remaining notes are on the crystal's structure and ground state.", "Without a U, the gap in r²SCAN+rVV10 of a compound with moments on an open d shell can be several times too narrow.", "r²SCAN+rVV10 can choose the wrong magnetic order, or give one to a crystal that really has none."], "caution": "Some of these results are doubtful; see the notes after them.", "structure": {"cell": {"a": 10.119}, "sites": [["Cs", "8c", 0.25, 0.25, 0.25], ["Ru", "4a", 0, 0, 0], ["Cl", "24e", 0.2316, 0, 0]], "relaxed_in": "r²SCAN+rVV10", "starting_structure": "a calculated one from the Materials Cloud three-dimensional crystals database, as copied in the data set Massive Atomic Diversity"}, "values": {"electronic_permittivity": 3.22, "refractive_index": 1.8, "principal_refractive_indices": [1.796, 1.796, 1.796], "birefringence": 0.0, "reflectance_below_the_gap": 0.081, "electronic_polarisability_Å3_per_formula_unit": 26.3, "electronic_permittivity_tensor": [[3.22, 0, 0], [0, 3.22, 0], [0, 0, 3.22]], "born_charges_e": [{"site": "Cs", "mean": 1.33}, {"site": "Ru", "mean": 3.04}, {"site": "Cl", "mean": -0.95, "tensor": [[-1.74, 0, 0], [0, -0.55, 0], [0, 0, -0.55]]}]}, "ground_state": {"method": "r²SCAN+rVV10", "program": "dft", "energy_above_hull_meV_per_atom": 0, "magnetic_order": "antiferromagnetic"}, "notes_on_the_results": {"notes": ["Where the gap without exact exchange is narrow or closed, as it is here, HSE06's electronic permittivity can be far off.", "The remaining notes are on the crystal's structure and ground state.", "A distortion to a lower symmetry strains the crystal by up to 1.3% and shifts atoms by up to 0.02 Å, which is averaged out in the structure that is given.", "The ground state leaves out spin–orbit coupling, which is strong on Ru, and can change or remove the moments, and with them the order and any gap."]}, "run_times": {"this_property": ["HSE06 single point (18 atoms, 18 k-points, spin-polarised): 57 s on 16 vCPUs (Intel Xeon).", "HSE06 DFPT permittivity and Born charges with their ground state (18 atoms, 18 k-points, further k-points of its own for the field's response, spin-polarised): 12 min on 32 vCPUs (Intel Xeon).", "Together these used 6.7 vCPU-hours."]}}